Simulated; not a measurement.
{"formula": "ErCo2Si2", "space_group": "I4/mmm", "property": "orbital make-up of the electronic states", "method": {"name": "r²SCAN, with Löwdin's projections of the states", "program": "our DFT code", "known_error": "In our tests on 61 crystals, our DFT code and VASP agreed within 0.05 eV on a centre and 1 point on a share nine times in ten, but another choice of orbitals often changes a share by 10 to 60% of itself, and typically moves a centre by 0.1 eV, or by 0.3 for an early metal's d and 0.7 for a metal's p."}, "notes": ["Our DFT code projects the states on free atoms' orbitals, made orthogonal by Löwdin's method, and our own script averages over energy, so counts and shares are approximate.", "A shell's centre is the mean energy of the middle 80% of its filled states, over all its element's atoms, and its marks are the means around their 10% and 90% points. Its count includes its share of the bonds, so a formally empty shell has one too.", "Energies are from the Fermi level, and states are counted down to −12 eV, or −17 for Er 5d and Si 3p. A shell may have gaps between its marks, so its centre is a mean and needn't be a level. Weight in a distant band can pull a mark far out, and the centre too.", "Densities of states are of both spins, and are converged to about 5%, except beside narrow peaks and in dips. Those at the Fermi level are averaged over about 0.1 eV, so beside a steep edge they take in its tail.", "The rest of the states lies in shells that aren't named, such as most elements' outer s, or in no orbital, as between the atoms. Most metals' empty p shells aren't projected on, so their neighbours' counts and shares take in part of that weight.", "The d shell of Er is wide enough to take in part of the neighbours' states, so its weight in the filled states and at the Fermi level can be too high.", "The remaining notes are on the crystal's structure and ground state.", "Er is calculated as trivalent, with its 4f electrons held in the core, so their moment and levels are left out. Its PAW file is pslibrary's, regenerated with an added f projector that was set by agreement with VASP."], "structure": {"cell": {"a": 3.828, "c": 9.656}, "sites": [["Er", "2a", 0, 0, 0], ["Co", "4d", 0, 0.5, 0.25], ["Si", "4e", 0, 0, 0.3718]], "relaxed_in": "r²SCAN", "starting_structure": "a measured one from the Crystallography Open Database"}, "values": {"filled_shells": {"Er 5d": {"electrons_per_atom": 2.3, "centre_eV": -3.23, "lower_mark_eV": -8.6, "upper_mark_eV": -0.6}, "Co 3d": {"electrons_per_atom": 8.0, "centre_eV": -2.2, "lower_mark_eV": -4.0, "upper_mark_eV": -1.0}, "Si 3p": {"electrons_per_atom": 3.0, "centre_eV": -3.87, "lower_mark_eV": -6.7, "upper_mark_eV": -1.7}}, "states_at_the_fermi_level_per_eV_per_atom": 0.41, "mean_states_per_eV_per_atom_in_ranges_from_the_fermi_level": {"−1.5 to 0 eV": 0.75, "−0.3 to 0 eV": 0.35, "0 to 0.3 eV": 0.54, "0 to 1.5 eV": 0.54}, "shares_at_the_fermi_level_percent": {"Co 3d": 53, "Er 5d": 21, "Si 3p": 16, "the rest": 9}, "states_at_the_fermi_level_per_eV_per_atom_of_its_element": {"Er 5d": 0.43, "Co 3d": 0.54, "Si 3p": 0.17}}, "ground_state": {"method": "r²SCAN", "program": "our DFT code", "energy_above_hull_meV_per_atom": 0, "magnetic_order_without_4f_moments": "none"}, "notes_on_the_results": {"notes": ["Within 1.5 eV of the Fermi level the density of states, per eV and atom and averaged over about 0.1 eV, is highest (1.68) at the lower end of that range. Within 1.5 eV of the Fermi level it is lowest (0.25) at the upper end of that range."]}, "run_times": {"this_property": ["Our DFT code, r²SCAN single point with density of states (5 atoms, 10×10×10 k-mesh, 18×18×18 k-mesh for the density of states): 27 s on 4 vCPUs (AMD EPYC)."]}}